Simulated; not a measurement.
{"formula": "K2Fe2NpO6", "space_group": "Cm", "property": "magnetic ground state among collinear orders", "method": {"name": "r²SCAN+U (U = 2.5 eV on Fe)", "program": "dft", "known_error": "On oxides and halides with a U in our tests, it told rightly whether a magnet has a net moment or is an antiferromagnet in 158 of 184, missed measured ordered moments by 0.3 μB on average, and gave an order to 10 of 11 that really have none."}, "notes": ["The moments are spins alone, and a site's is that within a sphere whose radius is about 0.4 of its atom's shortest bond.", "A label such as O2 counts that element's sites, in the structure's order.", "The values with spin–orbit coupling rest on a further run, with no atom moved and the spins started along c. All the others leave it out. A small change in an actinide's spin doesn't show that the coupling matters little.", "A partly filled 5f shell has several states in r²SCAN, and a calculation can end in one that is up to 0.1 eV per atom above the lowest, with another gap and another ranking of the magnetic orders. An order of the 5f electrons can distort a crystal far more here than it really does: in our tests it strained a cubic one by 3.5%.", "The moments on neptunium are the spins alone, without the orbital moment, which opposes the spin and is usually as large or larger. The real moments on neptunium, and their order, may be quite different, or they may vanish.", "r²SCAN puts the filled 5f levels of neptunium too high and the empty ones too low, so the real gap may be much wider than r²SCAN's, as it was by 1.5 to 2 eV in our tests of three dioxides.", "With spin–orbit coupling a gap in r²SCAN+U is usually too narrow, so it needn't be nearer the real one than the gap without."], "caution": "Some of these results are doubtful; see the notes after them.", "values": {"magnetic_order": "antiferromagnetic", "kind_of_order_is_decided_in_this_method": true, "net_moment_μB_per_formula_unit": 0.0, "site_moments_μB": {"Fe": [3.46, -3.46], "Np": [1.08, -1.08], "O2": [0.12, -0.12], "O1": [0.05, -0.05], "O4": [0.11, -0.11, 0.05, -0.05], "O3": [0.06, -0.06, 0.03, -0.03]}, "with_spin_orbit": {"sizes_of_spin_moments_μB": {"Fe": 3.46, "Np": 0.99}}, "without_it_on_the_same_k_points": {"sizes_of_spin_moments_μB": {"Fe": 3.46, "Np": 1.08}}, "list_of_orders": [{"order": "spins opposed in none of the Fe–Fe pairs at 3.15 Å, all of the Fe–Np pairs at 3.18 Å, all at 3.21 Å and half at 6.44 Å", "energy_meV_per_magnetic_atom": -9.5}, {"order": "Fe opposed to Np (spins opposed in none of the Fe–Fe pairs at 3.15 Å, all of the Fe–Np pairs at 3.18 Å, all at 3.21 Å and all at 6.44 Å)", "energy_meV_per_magnetic_atom": -9.4}, {"order": "spins opposed in none of the Fe–Fe pairs at 3.15 Å, none of the Fe–Np pairs at 3.18 Å, all at 3.21 Å and none at 6.44 Å", "energy_meV_per_magnetic_atom": -8.4}, {"order": "the ground state's order (spins opposed in none of the Fe–Fe pairs at 3.15 Å, half of the Fe–Np pairs at 3.18 Å, half at 3.21 Å and half at 6.44 Å)", "energy_meV_per_magnetic_atom": -5.2}, {"order": "spins opposed in all of the Fe–Fe pairs at 3.15 Å, half of the Fe–Np pairs at 3.18 Å, half at 3.21 Å and half at 6.44 Å", "energy_meV_per_magnetic_atom": -3.8}, {"order": "parallel spins", "energy_meV_per_magnetic_atom": 0}]}, "structure": {"cell": {"a": 5.596, "b": 9.445, "c": 6.617, "beta": 109.33}, "sites": [["K", "4b", 0, 0.1773, 0], ["Fe", "4b", 0.0078, 0.3372, 0.4956], ["Np", "2a", 0.9953, 0, 0.4993], ["O", "2a", 0.2676, 0, 0.3344], ["O", "2a", 0.7517, 0, 0.6802], ["O", "4b", 0.2094, 0.1666, 0.6721], ["O", "4b", 0.2779, 0.3401, 0.3171]], "relaxed_in": "r²SCAN+U (U = 2.5 eV on Fe)", "starting_structure": "a calculated one from the Alexandria database"}, "ground_state": {"method": "r²SCAN+U", "program": "dft", "energy_above_hull_meV_per_atom": 109}, "notes_on_the_results": {"notes": ["By their coarse meshes of k-points, the list's energies can be several meV off.", "The crystal's relaxation began in space group C2/m with 11 atoms in the primitive cell, and didn't keep that symmetry.", "Spins are parallel out to 3.07 Å, and opposed in all of the Fe–Np pairs at 3.12 Å and in half at 3.19 Å. The spins form (110) layers 1.6 Å apart, three up and three down.", "This is the lowest state found from 19 collinear starts. The list's distances and energies, per Fe or Np atom, are from rougher runs with fewer k-points, on the structure to which parallel spins first relaxed. With the two compared states relaxed and with the full k-points, this state lies 13.5 meV per Fe or Np atom below parallel spins. The order that is lowest in the list was relaxed too, and ended clearly higher. The list leaves out further states, from −8.4 up.", "Parallel spins gain 6.4 meV per Fe or Np atom by a distortion that changes the crystal's symmetry, to which an opposed order led, and the comparison allows for that. Much of that gain may come from another filling of the f orbitals, and not from the atoms' moves.", "The electrons with a U may settle in several states, and this is the lowest that a search found in this cell. The orbitals with a U have less symmetry than the starting structure, and the atoms were free to follow."]}}